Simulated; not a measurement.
{"formula": "Sr2Pt3O8", "space_group": "C2/m", "property": "effective masses", "method": {"name": "r²SCAN without spin–orbit coupling or phonons, as the bare bands' conductivity masses, averaged over each edge's carriers at 300 K", "program": "The DFT code and BoltzTraP2 26.3.1"}, "notes": ["A carrier's mass is the harmonic mean over directions.", "The distance to the next band is the least at one k-point, among the states within 0.1 eV of the edge.", "Spin–orbit coupling on its heavy atoms can change the masses markedly.", "Coordinates of k are in the reciprocal axes of the conventional cell.", "The remaining notes are on the crystal's structure and ground state.", "In our tests on compounds of Rh, Ir, Pd, Pt or Au with oxygen or a halogen, the gap in r²SCAN was typically 30 to 50% narrower than HSE06's, which may itself be too wide."], "caution": "Some of these results are doubtful; see the notes after them.", "values": {"electron_mass_mₑ": 2.3, "electron_masses_by_direction_mₑ": {"along b": 1.3, "at 6° from [10−1]": 2.9, "at 26° from the normal to the ab plane": 5.7}, "electron_density_of_states_mass_mₑ": 4.1, "effective_density_of_conduction_states_at_300_K_per_cm3": 2.1e+20, "conduction_bottom_at": "near k = (0, 0.38, 0.5)", "distance_to_the_next_conduction_band_eV": 0.34, "hole_mass_mₑ": 3.5, "hole_masses_by_direction_mₑ": {"at 9° from a": 2.0, "along b": 5.3, "at 9° from the normal to the ab plane": 5.9}, "hole_density_of_states_mass_mₑ": 5.0, "effective_density_of_valence_states_at_300_K_per_cm3": 2.8e+20, "valence_top_at": "zone-boundary point k = (0, 0, 0.5)", "distance_to_the_next_valence_band_eV": 0.23}, "structure": {"cell": {"a": 11.575, "b": 6.306, "c": 5.37, "beta": 110.24}, "sites": [["Sr", "4i", 0.2802, 0, 0.8361], ["Pt", "2a", 0, 0, 0], ["Pt", "4h", 0, 0.2529, 0.5], ["O", "4i", 0.091, 0, 0.4016], ["O", "4i", 0.4031, 0, 0.5545], ["O", "8j", 0.1007, 0.2217, 0.8909]], "relaxed_in": "r²SCAN", "starting_structure": "a calculated one from the Alexandria database"}, "ground_state": {"method": "r²SCAN", "program": "dft", "energy_above_hull_meV_per_atom": 0, "magnetic_order": "none"}, "notes_on_the_results": {"notes": ["The gap of these bands, 1.45 eV, is well under HSE06's with spin–orbit coupling, 2.90, so their edges may be other states than the real ones, or have other shapes."], "on_the_method": {"known_error": "We have no test on bands as narrow as its holes', whose masses depend strongly on the functional, and whose real carriers often hop as small polarons."}}, "run_times": {"this_property": ["r²SCAN single point with band energies, 5 runs (13 atoms, 60 k-points): from 7 s (bands at 94 k-points) to 15 s (bands at 320 k-points) on 16 vCPUs (AMD EPYC), summing to 58 s.", "r²SCAN single point with band energies (13 atoms, 60 k-points, bands at 1 k-point): 10 s on 4 vCPUs (AMD EPYC).", "BoltzTraP2, band interpolation and Boltzmann transport (13 atoms, 4 bands, 615 irreducible k-points): 7 s on 4 vCPUs (AMD EPYC).", "Together these used 17 vCPU-minutes."]}}